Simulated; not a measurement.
{"formula": "LaVO4", "space_group": "I4_1/amd", "property": "point defect", "of": {"defect": "interstitial O"}, "method": {"name": "HSE06 supercell at one k-point, with the atoms held where r²SCAN left them after a search in PBEsol, and corrected for its size", "program": "VASP 6.6.1, with our DFT code for the band gap and the permittivities, and pydefect 0.10.1 for the correction", "known_error": "This sort of defect wasn't checked systematically, but donors' levels deeper than 0.1 eV were 0.3 eV from measured ones on average, and anion vacancies' 0.5 eV."}, "notes": ["Charges from +4 to −2 were calculated, in a supercell of 48 atoms whose images lie 9.9 Å apart. There, at one mean-value k-point, away from Γ, VASP relaxed 23 defect structures with PBEsol, and then, with r²SCAN, the best at each charge that the defect held. A relaxation stops, often at its first step in the second functional, once it is predicted to gain under 4 meV more in the first or 8 meV in the second, and that gain is counted. One that runs out of steps may have up to 50 meV left. The size correction (after Kumagai and Oba) uses a static permittivity of 10.5 to 14.9 by axis.", "Each charge's spin was chosen in PBEsol, at a k-point that splits degenerate levels, so a higher one may be the true one. Only its likeliest places were calculated, so a lower one may have been missed. Only the nearest neighbours are listed, so longer bonds may be left out.", "In such a compound of V, HSE06's gap may be too wide as well as too narrow, and the levels' depths err with it.", "The remaining notes are on the crystal's structure and ground state.", "In our tests on thirteen oxides of pentavalent V, the gap in r²SCAN was from 13% narrower than the measured one to 30% wider, and more often wider."], "caution": "Some of these results are doubtful; see the notes after them.", "structure": {"origin_choice": 2, "cell": {"a": 7.468, "c": 6.543}, "sites": [["La", "4a", 0, 0.75, 0.125], ["V", "4b", 0, 0.25, 0.375], ["O", "16h", 0, 0.0731, 0.2088]], "relaxed_in": "r²SCAN", "starting_structure": "a calculated one from the Materials Project"}, "values": {"host_band_gap_eV": 4.58, "stable_charges": null, "transition_levels": [{"charges": "+3/+1", "above_valence_band_eV": null, "below_conduction_band_eV": null}, {"charges": "+1/0", "above_valence_band_eV": 0.95, "below_conduction_band_eV": 3.63}, {"charges": "0/-2", "above_valence_band_eV": 3.58, "below_conduction_band_eV": 1.0}]}, "ground_state": {"method": "r²SCAN", "program": "our DFT code", "energy_above_hull_meV_per_atom": 0, "magnetic_order": "none"}, "notes_on_the_results": {"notes": ["VASP then ran HSE06 on seven of the defect's structures and on the perfect cell, with the atoms held. Those are the states that were stable in r²SCAN or might become so, and the hybrid hasn't tested any other charge. The valence-band top is the perfect cell's highest level, moved by r²SCAN's step from its k-point to the true top, and the gap of 4.6 eV is HSE06's by our DFT code.", "The study in r²SCAN has these doubts. The closed shell at a charge of +2 came out unstable beside a stable open one, from whose structure it wasn't started. So a lower form or spin of it may have been missed, and its energy and levels aren't settled. The hybrid ran only on its structures, so a level beside a charge of +2 isn't settled here either.", "As the Fermi level rises through the gap, the defect's charge seems to go from +3 to +1, then 0, then −2. (+3/+1) isn't settled, and came out 0.38 eV above the valence-band top and 4.21 eV below the conduction-band bottom. It takes more than one electron at once (negative U), and there the charge +2 lies 0.41 eV higher. (+1/0) lies 0.95 eV above the valence-band top and 3.63 eV below the conduction-band bottom. (0/−2) lies 3.58 eV above the valence-band top and 1.00 eV below the conduction-band bottom. It takes more than one electron at once (negative U), and there the charge −1 lies 0.11 eV higher.", "Counting from the valence-band top, the study from r²SCAN's energies, in the same gap, has (+3/+1) at 0.26 eV; (+1/0) at 0.95 eV; (0/−2) at 3.36 eV. Not all of that study's levels are settled.", "At a charge of −2, it has 1 V at 1.80 Å and 1 La at 2.42 Å, and one O atom has moved 0.8 Å away from it. At a charge of 0, it has 1 O at 1.51 Å, and one O atom has moved 0.8 Å away from it. At a charge of +1, with one unpaired electron and 82% of the atoms' spin on two O, it has 1 O at 1.40 Å, and one O atom has moved 0.7 Å away from it. At a charge of +3, with one unpaired electron and 91% of the atoms' spin on two O, it has 2 O at 1.27 to 1.50 Å, and one V atom has moved 1.7 Å away from it.", "At a charge of +1, HSE06 leaves a force of 2.0 eV/Å, net of any in the perfect cell, on an atom, so that state might gain up to some tenths of an eV by relaxing.", "At a charge of +4 at least one starting structure didn't settle, or rearranged the whole cell, and is left out."]}, "run_times": {"this_property": ["Our DFT code, r²SCAN single point (12 atoms, 45 k-points): 4 s on 4 vCPUs (AMD EPYC).", "Our DFT code, HSE06 single point with band energies (12 atoms, 3×3×3 k-mesh, bands at 1 k-point): 13 s on 16 vCPUs (AMD EPYC).", "Our DFT code, r²SCAN single point with band energies (12 atoms, 5×5×5 k-mesh, bands at 4 k-points): 5 s on 4 vCPUs (AMD EPYC).", "Our DFT code, r²SCAN DFPT Γ-point phonons, permittivity and Born charges with their ground state (12 atoms, 45 k-points, 45-point k-mesh for the density and further k-points of its own for the field's response): 10 s on 16 vCPUs (AMD EPYC).", "pydefect, finite-size charge corrections, 38 runs: 2 to 4 s each on 4 vCPUs (AMD EPYC), summing to 86 s.", "Its runs, timed or not, include those on the perfect crystal, and the semilocal search for the defect's structures."]}}